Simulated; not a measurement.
{"material": "amorphous Ca₂Nb₂O₇ on Si", "family": "amorphous insulators on silicon, germanium and other cubic channels", "design": {"channel": "Si", "host": "Ca", "guest": "Nb", "share": 0.5, "nitrogen": 0}, "what": "one cell of amorphous Ca₂Nb₂O₇", "formula": "Ca18Nb18O63", "method": "Quenched from the melt with the learned potential PET-MAD, which also gave the vibrations, and relaxed with its cell in r²SCAN (our DFT code). The gap with vibrations is from one snapshot, so its difference from the gap at rest is noisy. A gap is at Γ. It passes over one filled level for every 20 anions, and up to as many empty ones that are spread over fewer than ten atoms. The number of empty levels that are passed over is 1 in r²SCAN, 1 in HSE06, and in dielectric-dependent PBE0 1 at rest and 3 in the snapshot. So those four gaps may not all end on the same level. With 1 empty level passed over in each, and the same filled ones, the gaps would be 4.05, 5.13, 6.16 and 6.05 eV. Our DFT code is version 0.2.0, and VASP is version 6.6.1, in our patched build r10. PET-MAD gives forces in two ways, as the gradient of its energy and by a quicker direct prediction, which needn't agree with it. This cell was quenched with the gradient, and the glasses in the method's own check against measurements with the direct forces. The optical permittivity is from r²SCAN in VASP.", "check_against_measurements": {"summary": "This method failed its check, against internal photoemission from one group on 12 channels and photoemission from seven groups on silicon. Between channels, a change in the insulator's conduction edge over the channel's valence edge was 0.68 eV off (root mean square), where 0.5 was allowed and predicting no change gives 0.70. A change of insulator was 0.69 eV off for electrons, against 0.64, and 0.87 for holes, against 0.92. Without silica, both were about twice as far off as predicting no change. Against internal photoemission, the conduction edges of insulators other than silica lay 0.5 eV too low on silicon, on average, and 0.5 eV too high on germanium. Barriers for holes were 0.7 eV too high on average, and Al₂O₃'s and HfO₂'s on silicon 0.9 to 2.3 eV too high. Nine of the alloy channels weren't compared, SiGe among them. The channel's gap, which the barrier for electrons subtracts, is unchecked, as are the density, the permittivity and the bonds.", "properties": {}}, "caveats": ["By our own rule, a cell is partly crystallised if its cations' strongest Bragg peak is over half a perfect crystal's. Glassy ones have 0.15 to 0.4 of it, and some lie between.", "The hybrid's gaps of these glasses can miss those of real films by about 2 eV either way. Silica's is 9.9 eV against a measured 8.9 (Afanas'ev and Stesmans, 2000)."], "quench_ps": 14.1, "partly_crystallised": false, "density_g_cm3": 3.874, "optical_permittivity_zz": 3.595, "gap_ev": {"r2scan": 4.049, "hse06": 5.129, "dielectric_dependent_pbe0": 6.161, "dielectric_dependent_pbe0_with_vibrations": 6.185}, "cations": {"Ca": {"anions_around": 6.278, "median_bond_angstrom": 2.39}, "Nb": {"anions_around": 5.389, "median_bond_angstrom": 1.925}}, "largest_force_left_ev_angstrom": 0.033, "structure_from_learned_potential": {"lattice_angstrom": [[11.442, 0.0, 0.0], [0.0, 11.442, 0.0], [0.0, 0.0, 11.442]], "sites_fractional": [["O", 0.2252, 0.4984, 0.2554], ["Ca", 0.0847, 0.854, 0.412], ["Ca", 0.4471, 0.993, 0.0875], ["Ca", 0.2564, 0.1306, 0.2613], ["O", 0.2711, 0.7822, 0.4139], ["O", 0.9774, 0.6906, 0.4061], ["O", 0.2836, 0.5501, 0.919], ["Ca", 0.5629, 0.199, 0.2961], ["Ca", 0.1786, 0.8287, 0.7821], ["Nb", 0.2969, 0.4317, 0.814], ["O", 0.9961, 0.2494, 0.919], ["O", 0.9487, 0.3207, 0.2858], ["Ca", 0.2947, 0.3327, 0.5188], ["Nb", 0.225, 0.5167, 0.088], ["O", 0.4457, 0.1069, 0.8809], ["O", 0.108, 0.9108, 0.6135], ["O", 0.8297, 0.8524, 0.5096], ["O", 0.4323, 0.5623, 0.1379], ["Nb", 0.2018, 0.0411, 0.6136], ["O", 0.1914, 0.212, 0.6332], ["Nb", 0.7992, 0.3798, 0.2489], ["Ca", 0.6498, 0.8035, 0.9324], ["O", 0.3407, 0.7341, 0.7165], ["O", 0.1026, 0.0759, 0.7891], ["O", 0.2595, 0.9231, 0.2142], ["Nb", 0.7414, 0.5631, 0.7913], ["O", 0.4471, 0.0332, 0.2862], ["Nb", 0.8352, 0.0315, 0.5314], ["O", 0.9839, 0.0176, 0.4301], ["Ca", 0.578, 0.411, 0.037], ["O", 0.3223, 0.9899, 0.6962], ["O", 0.8677, 0.1885, 0.4704], ["Nb", 0.3726, 0.9092, 0.3848], ["O", 0.9503, 0.2619, 0.691], ["O", 0.4646, 0.2524, 0.6299], ["O", 0.5, 0.2177, 0.0865], ["O", 0.7782, 0.9065, 0.247], ["Ca", 0.9139, 0.4266, 0.9616], ["O", 0.8634, 0.5262, 0.2497], ["O", 0.6424, 0.4358, 0.6358], ["O", 0.8455, 0.0323, 0.6869], ["O", 0.1368, 0.235, 0.4024], ["Nb", 0.0027, 0.1695, 0.3533], ["O", 0.4716, 0.9132, 0.5075], ["O", 0.7258, 0.6709, 0.3941], ["O", 0.7921, 0.6505, 0.9124], ["Ca", 0.5963, 0.5226, 0.4588], ["O", 0.5735, 0.874, 0.7534], ["O", 0.7631, 0.6566, 0.6477], ["Ca", 0.3078, 0.6302, 0.5354], ["O", 0.6421, 0.9776, 0.0505], ["O", 0.2559, 0.0234, 0.4502], ["Nb", 0.5008, 0.7374, 0.7026], ["O", 0.9142, 0.5163, 0.5325], ["O", 0.8953, 0.4901, 0.7625], ["O", 0.517, 0.6793, 0.5537], ["O", 0.4624, 0.8038, 0.0245], ["O", 0.2441, 0.2784, 0.8705], ["O", 0.3201, 0.3753, 0.0918], ["Ca", 0.8428, 0.7187, 0.2169], ["O", 0.1379, 0.8909, 0.9759], ["O", 0.2371, 0.6867, 0.1031], ["O", 0.6835, 0.4239, 0.8624], ["O", 0.3722, 0.277, 0.3307], ["O", 0.7157, 0.371, 0.3913], ["Nb", 0.1632, 0.8289, 0.1228], ["Nb", 0.5638, 0.3279, 0.7312], ["Nb", 0.0844, 0.2376, 0.7733], ["Nb", 0.0374, 0.5231, 0.6526], ["O", 0.2771, 0.1177, 0.0596], ["Ca", 0.8328, 0.1458, 0.8409], ["Nb", 0.3793, 0.2136, 0.9748], ["O", 0.027, 0.8068, 0.2012], ["Ca", 0.6439, 0.8639, 0.4058], ["O", 0.3545, 0.4702, 0.671], ["Ca", 0.8123, 0.3438, 0.5715], ["O", 0.6648, 0.2056, 0.7467], ["Ca", 0.0758, 0.0861, 0.0103], ["O", 0.4535, 0.3619, 0.8684], ["O", 0.0732, 0.6698, 0.69], ["Ca", 0.5206, 0.0493, 0.674], ["O", 0.5761, 0.6391, 0.8121], ["O", 0.075, 0.4888, 0.0554], ["O", 0.4038, 0.497, 0.4124], ["O", 0.6558, 0.693, 0.1201], ["O", 0.5551, 0.4034, 0.2398], ["O", 0.4855, 0.7963, 0.2883], ["Nb", 0.7687, 0.0274, 0.1377], ["O", 0.6777, 0.0398, 0.4965], ["O", 0.8771, 0.0419, 0.017], ["O", 0.7457, 0.1662, 0.2211], ["Nb", 0.5004, 0.7107, 0.1484], ["Nb", 0.3957, 0.4242, 0.2663], ["Ca", 0.0422, 0.4982, 0.3549], ["O", 0.1278, 0.4237, 0.7622], ["O", 0.1485, 0.492, 0.5311], ["O", 0.0548, 0.1051, 0.2135], ["O", 0.7653, 0.3746, 0.0888], ["Nb", 0.8436, 0.6879, 0.5018]]}, "structure_after_r2scan": {"lattice_angstrom": [[11.504, -0.293, 0.092], [-0.293, 11.688, -0.28], [0.092, -0.28, 10.859]], "sites_fractional": [["O", 0.2364, 0.5143, 0.2793], ["Ca", 0.0824, 0.8633, 0.4133], ["Ca", 0.4394, 0.9956, 0.0541], ["Ca", 0.2535, 0.1242, 0.2654], ["O", 0.2677, 0.7887, 0.4152], ["O", 0.0143, 0.6769, 0.4213], ["O", 0.2775, 0.5643, 0.9275], ["Ca", 0.5515, 0.1999, 0.2934], ["Ca", 0.1969, 0.7983, 0.7753], ["Nb", 0.2977, 0.4393, 0.8217], ["O", 0.9845, 0.2499, 0.9122], ["O", 0.9433, 0.3086, 0.2872], ["Ca", 0.2948, 0.327, 0.5184], ["Nb", 0.2271, 0.5254, 0.1053], ["O", 0.4593, 0.1294, 0.8864], ["O", 0.1155, 0.8907, 0.6247], ["O", 0.8713, 0.852, 0.5089], ["O", 0.4228, 0.5497, 0.1279], ["Nb", 0.1936, 0.0328, 0.6373], ["O", 0.1902, 0.2055, 0.6303], ["Nb", 0.7959, 0.3452, 0.2338], ["Ca", 0.6479, 0.8122, 0.9328], ["O", 0.3564, 0.7237, 0.687], ["O", 0.0935, 0.0845, 0.7857], ["O", 0.2196, 0.926, 0.2302], ["Nb", 0.7568, 0.5822, 0.8033], ["O", 0.434, 0.0322, 0.2709], ["Nb", 0.8469, 0.0226, 0.5557], ["O", 0.0171, 0.0398, 0.4776], ["Ca", 0.5849, 0.4343, 0.0416], ["O", 0.3167, 0.9918, 0.7199], ["O", 0.855, 0.1669, 0.4685], ["Nb", 0.3688, 0.9149, 0.3886], ["O", 0.9778, 0.3081, 0.6579], ["O", 0.4656, 0.255, 0.6261], ["O", 0.4822, 0.2624, 0.1], ["O", 0.7698, 0.886, 0.2312], ["Ca", 0.9247, 0.4282, 0.9786], ["O", 0.8453, 0.4964, 0.2076], ["O", 0.6423, 0.4435, 0.6235], ["O", 0.8492, 0.0599, 0.717], ["O", 0.1415, 0.243, 0.3903], ["Nb", 0.004, 0.1658, 0.3662], ["O", 0.4724, 0.9167, 0.5123], ["O", 0.7602, 0.6642, 0.3809], ["O", 0.7969, 0.672, 0.9401], ["Ca", 0.613, 0.523, 0.4396], ["O", 0.5709, 0.8866, 0.7578], ["O", 0.797, 0.6698, 0.66], ["Ca", 0.2774, 0.6213, 0.513], ["O", 0.6363, 0.9891, 0.0433], ["O", 0.2636, 0.0268, 0.4635], ["Nb", 0.5157, 0.7476, 0.6842], ["O", 0.9075, 0.5067, 0.5283], ["O", 0.8965, 0.4987, 0.7856], ["O", 0.5677, 0.7013, 0.5302], ["O", 0.4528, 0.8075, 0.0059], ["O", 0.244, 0.2789, 0.8639], ["O", 0.2874, 0.3758, 0.0922], ["Ca", 0.8231, 0.6944, 0.1727], ["O", 0.1439, 0.8772, 0.9701], ["O", 0.2631, 0.6984, 0.1281], ["O", 0.674, 0.4517, 0.8628], ["O", 0.3744, 0.2793, 0.3277], ["O", 0.7067, 0.3437, 0.3796], ["Nb", 0.1548, 0.8162, 0.1228], ["Nb", 0.5647, 0.343, 0.7274], ["Nb", 0.0828, 0.2493, 0.7655], ["Nb", 0.0333, 0.4981, 0.6478], ["O", 0.2734, 0.1184, 0.0539], ["Ca", 0.7965, 0.1679, 0.8876], ["Nb", 0.3704, 0.2281, 0.9771], ["O", 0.0127, 0.7777, 0.1867], ["Ca", 0.646, 0.8413, 0.4061], ["O", 0.3491, 0.4726, 0.671], ["Ca", 0.8012, 0.3291, 0.5678], ["O", 0.6739, 0.2348, 0.7384], ["Ca", 0.0698, 0.0701, 0.9958], ["O", 0.4503, 0.3763, 0.8741], ["O", 0.0913, 0.6417, 0.6864], ["Ca", 0.5157, 0.0534, 0.6785], ["O", 0.5925, 0.6586, 0.7965], ["O", 0.07, 0.5118, 0.0927], ["O", 0.4105, 0.4971, 0.4216], ["O", 0.6226, 0.6859, 0.1104], ["O", 0.562, 0.4337, 0.25], ["O", 0.4741, 0.8003, 0.2807], ["Nb", 0.7654, 0.0166, 0.1413], ["O", 0.6919, 0.0045, 0.5208], ["O", 0.8732, 0.0339, 0.0156], ["O", 0.7385, 0.1541, 0.2294], ["Nb", 0.4684, 0.7117, 0.1337], ["Nb", 0.4006, 0.4255, 0.2659], ["Ca", 0.0371, 0.4902, 0.3374], ["O", 0.1287, 0.4252, 0.7814], ["O", 0.1419, 0.465, 0.5221], ["O", 0.0329, 0.086, 0.2205], ["O", 0.7616, 0.3192, 0.0615], ["Nb", 0.8711, 0.6873, 0.501]]}, "run_times": ["r²SCAN and HSE06 on the channel's crystal in our DFT code (8 atoms): 26 s on 16 vCPUs (Intel Xeon).", "melt and quench of the insulator on the channel with PET-MAD, 10 runs (214 atoms): 561 to 1,472 s each on 16 vCPUs (AMD EPYC, Intel Xeon).", "r²SCAN relaxation of the stack in our DFT code, 10 runs (214 atoms): 113 to 290 s each on 16 vCPUs (AMD EPYC, Intel Xeon).", "melt, quench and vibrations of the glass with PET-MAD, on its energy's gradient, 6 runs (99 atoms): 2,931 to 3,126 s each on 4 vCPUs (AMD EPYC).", "r²SCAN relaxation of the glass in our DFT code, 6 runs (99 atoms): 154 to 1,970 s each on 16 vCPUs (AMD EPYC, Intel Xeon).", "levels of the glass in our DFT code, once with HSE06 and twice with dielectric-dependent PBE0, 6 runs (99 atoms): 512 to 617 s each on 16 vCPUs (Intel Xeon)."]}